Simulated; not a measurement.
{"formula": "Ac2PaPuN6", "space_group": "P2_1/c", "property": "magnetic ground state among collinear orders", "method": {"name": "r²SCAN", "program": "dft", "known_error": "On compounds of Ce, Yb and the actinides in our tests, it told rightly whether a magnet has a net moment or is an antiferromagnet in 29 of 41, and gave moments to 30 of 43 that have no magnetic order."}, "notes": ["The moments are spins alone, and a site's is that within a sphere whose radius is about 0.4 of its atom's shortest bond.", "A label such as N1 counts that element's sites, in the structure's order.", "The values with spin–orbit coupling rest on a further run, with no atom moved and the spins started along c. All the others leave it out. A small change in an actinide's spin doesn't show that the coupling matters little.", "Few compounds of Pa have been made, so a missing competing phase is likelier than usual.", "A partly filled 5f shell has several states in r²SCAN, and a calculation can end in one that is up to 0.1 eV per atom above the lowest, with another gap and another ranking of the magnetic orders.", "The moments on plutonium are the spins alone, without the orbital moment, which opposes the spin and is usually as large or larger. The real moments on plutonium, and their order, may be quite different, or they may vanish.", "r²SCAN puts the filled 5f levels of plutonium too high and the empty ones too low, so the real gap may be much wider than r²SCAN's.", "The ground state's band edges weren't searched for again with spin–orbit coupling, so its gap with that may be too wide. The ground state's two gaps alone don't show whether spin–orbit coupling has inverted the bands.", "With spin–orbit coupling a gap in r²SCAN is usually too narrow, unless the bands are inverted, so it needn't be nearer the real one than the gap without."], "caution": "Some of these results are doubtful; see the notes after them.", "values": {"magnetic_order": "antiferromagnetic", "kind_of_order_is_decided_in_this_method": true, "net_moment_μB_per_formula_unit": 0.0, "site_moments_μB": {"Pu": [1.37, -1.37], "N1": [0.08, -0.08], "N2": [0.08, -0.08], "N3": [0.08, -0.08]}, "with_spin_orbit": {"sizes_of_spin_moments_μB": {"Pu": 1.24}}, "without_it_on_the_same_k_points": {"sizes_of_spin_moments_μB": {"Pu": 1.37}}, "list_of_orders": [{"order": "the ground state's order (spins opposed in 2/3 of the Pu–Pu pairs at 6.06 Å and 1/3 at 6.09 Å)", "energy_meV_per_magnetic_atom": -5.9}, {"order": "spins opposed in none of the Pu–Pu pairs at 6.06 Å and all at 6.09 Å", "energy_meV_per_magnetic_atom": -5.6}, {"order": "spins opposed in 1/3 of the Pu–Pu pairs at 6.06 Å and 2/3 at 6.09 Å", "energy_meV_per_magnetic_atom": -3.8}, {"order": "spins opposed in 1/3 of the Pu–Pu pairs at 6.06 Å and 1/3 at 6.09 Å", "energy_meV_per_magnetic_atom": -2.0}, {"order": "parallel spins", "energy_meV_per_magnetic_atom": 0}]}, "structure": {"cell": {"a": 6.092, "b": 6.056, "c": 10.5, "beta": 125.17}, "sites": [["Ac", "4e", 0.2558, 0.0199, 0.7508], ["Pa", "2a", 0, 0, 0], ["Pu", "2d", 0.5, 0, 0.5], ["N", "4e", 0.1843, 0.0118, 0.2576], ["N", "4e", 0.2771, 0.7129, 0.0383], ["N", "4e", 0.322, 0.2297, 0.0397]], "relaxed_in": "r²SCAN", "starting_structure": "a calculated one from the Alexandria database"}, "ground_state": {"method": "r²SCAN", "program": "dft", "energy_above_hull_meV_per_atom": 0}, "notes_on_the_results": {"notes": ["By their coarse meshes of k-points, the list's energies can be several meV off.", "Spins are opposed in 2/3 of the Pu–Pu pairs at 6.06 Å and in 1/3 at 6.09 Å. The spins form alternating (1 0 −2) layers, 5.0 Å apart. With its spins parallel, the net moment is 1.00 μB per formula unit, which counts the spin outside the spheres too.", "This is the lowest state found from nine collinear starts. The list's distances and energies, per Pu, are from rougher runs with fewer k-points, on the structure relaxed from parallel spins. With the full k-points, and relaxed only where that promised a gain, this state lies 6.0 meV per Pu below parallel spins. Relaxing this order promised next to no gain, so its structure is the one to which the parallel start relaxed. The list leaves out further states, from 0.0 up."]}}